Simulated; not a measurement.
{"formula": "HfRh6Ge3P", "space_group": "P-6m2", "property": "optical response and colour of a metal", "method": {"name": "r²SCAN", "program": "dft", "known_error": "In our tests on 21 metals, its reflectance near 633 nm missed the measured one by 4 percentage points in the median, but by 19 to 28 in copper, TiN and AuAl₂, and in an earlier test by 38 in VN."}, "notes": ["The spectrum is that of independent particles, without local fields or spin–orbit coupling. The free electrons' damping isn't calculated, but taken as 0.1 eV. The transitions between bands are smeared by 0.1 eV, and their lifetimes, which would smooth peaks and dips, are left out.", "A reflectance is a flat surface's at normal incidence, and the colour is that of its mirror reflection in daylight. They and ε are means over polarisations. The film is free-standing and has that mean ε, and the sunlight is AM1.5G. The sphere is far smaller than the wavelength, and a value for a range is a mean over photon energy.", "The lowest plasmon is taken as the first energy at which ε₁ rises through zero with an ε₂ under 2, or under 5 if that zero is sharp. The strongest peak of energy loss can lie far higher. Over 8 eV ε₁ often grazes zero, so the plasmon can be many eV wide, and another zero could have counted. Its energy hasn't been tested against measurement."], "structure": {"cell": {"a": 7.037, "c": 3.759}, "sites": [["Hf", "1a", 0, 0, 0], ["Rh", "3j", 0.5272, 0.4728, 0], ["Rh", "3k", 0.1986, 0.8014, 0.5], ["Ge", "3k", 0.8059, 0.1941, 0.5], ["P", "1c", "1/3", "2/3", 0]], "relaxed_in": "r²SCAN", "starting_structure": "a calculated one, made by putting other elements into a structure from the Materials Project or the Crystallography Open Database and relaxing it with the learned potential PET-OMat"}, "values": {"unscreened_plasma_energy_of_free_electrons_eV": 3.08, "least_unscreened_plasma_energy_over_polarisations_eV": 3.0, "polarisation_of_plasmon_and_onset": "none, as they are those of the mean ε", "lowest_plasmon_eV": 21.17, "interband_onset_eV": null, "reflectance_percent": {"450 nm": 50, "550 nm": 52, "633 nm": 52, "650 nm": 52}, "permittivity_at_633_nm": {"ε1": 8.0, "ε2": 23}, "interband_ε2": {"0.5 eV": 28, "0.75 eV": 24, "1 eV": 20, "1.25 eV": 21, "1.5 eV": 28, "2 eV": 23, "3 eV": 15, "5 eV": 10}, "colour_CIELAB": {"L*": 77, "a*": -1, "b*": 2, "C*": 2}, "sunlight_absorbed_by_an_opaque_piece_percent": 48, "daylight_through_a_10_nm_film_percent": 19, "width_of_hyperbolic_range_eV": 0.0, "absorption_of_a_small_sphere_in_water_um2_per_um3": {"400 to 700 nm": 12, "700 to 1350 nm": 4.0}, "mean_interband_ε2_from_800_to_2500_nm": 23}, "ground_state": {"method": "r²SCAN", "program": "dft", "energy_above_hull_meV_per_atom": 72, "magnetic_order": "none"}, "notes_on_the_results": {"notes": ["The free electrons' plasma energy is 3.08 eV (3.1 across c and 3.0 along c). The mean ε₁ first rises through zero at 0.64 eV, but with an ε₂ of 28 that is too damped to count as a plasmon. The lowest zero that is sharp, or has little loss, is the plasmon at 21.17 eV.", "Up to 8 eV, the mean ε₂ of the transitions between bands has a local peak of 28 at 1.5 eV. It is already over 1 at 0.3 eV, the lowest energy that is looked at, so no onset is given. A clear window, in which it stays under 1 just above the plasmon, is looked for only where the plasmon lies under 5 eV.", "At 633 nm, depending on the polarisation, it reflects 54% across c and 50% along c, a contrast of 4 points.", "The absorption of a small sphere of it in water has no strong, clear peak between 0.5 and 5 eV, but rises to 47 μm² per μm³ by 5 eV. The sphere's plasmon needs ε₁ near −3.5 and a small ε₂.", "From 4.96 eV to 5.77 eV, ε₁ is negative for one polarisation and positive for another, and that is the widest of several such stretches. But to count as hyperbolic it has to be larger in size than ε₂ in both, and no such range is 0.05 eV wide. Within that stretch it comes nearest at 5.44 eV, where ε is 1.1 + 9.7i across c and −0.66 + 9.3i along c."]}, "run_times": {"this_property": ["r²SCAN single point with independent-particle optics (11 atoms, 432 k-points, 175 bands, k·p interpolation between the k-points): 2.2 min on 4 vCPUs (AMD EPYC)."]}}